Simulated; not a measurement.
{"material": "Mo₃Os on Si(001)", "family": "metallic compounds on silicon and germanium", "design": {"semiconductor": "Si", "face": "(001)", "contact": "Mo3Os"}, "name": "Mo₃Os on Si(001)", "semiconductor": "Si", "semiconductor_face": "(001)", "contact": "Mo3Os", "contact_structure": "relaxed from COD 1538575", "contact_space_group": "Pm-3n", "spin": "none, so any magnetic order is left out", "terminating_element": null, "segregated_element": null, "method": "Periodic cells of alternating semiconductor and contact, each with two interfaces and its own orientation of the contact, which takes the strain. The learned potential PET-MAD chose each cell's endings and arrangement. Our DFT code then relaxed all but the semiconductor's middle in r²SCAN (PAW, 480 eV). A barrier joins r²SCAN's Fermi level to the bulk's HSE06 band edges through the electrostatic potential in that middle, with spin–orbit coupling in the valence edge. It and the interface energy are means of the cell's two interfaces. The interface energy is against the bulk semiconductor and the strained contact, whose strain energy is the learned potential's, at the chemical potentials given, and against the pure element for any added atoms. A relaxation has settled once its forces are under 0.12 eV/Å and the next step promises under 0.03 eV, or once they are under 0.35 eV/Å and two steps have gained under 0.03 eV.", "check_against_measurements": {"summary": "This method failed its comparison with measurements on such contacts. Against published barriers of 12 compound contacts on Si and Ge, half of them sputtered nitrides and most with one reading, it was 0.30 eV off (root mean square). The difference between two contacts was 0.36 eV off, which is worse than the 0.26 eV of predicting none, and had the right sign in only 7 of 18 pairs that differ by 0.2 eV or more. Three of the nitrides, including the worst miss, had an amorphous layer at the interface, which the calculation lacks, but it fails without them too. SiGe and interface energies are unchecked. So these values are this method's, and aren't known to be a real contact's.", "properties": {}}, "notes": ["every interface is clean and at 0 K; the search lets the outer 3 to 4 Å of each crystal mix, which for a reactive metal can take up most or all of the contact, as that may be only 11 Å thick", "the search is short and can miss the lowest arrangement, and the barriers have no image lowering or band bending", "the k-mesh is shifted to leave out the zone's centre, so states at a band's very edge aren't sampled; a negative barrier means that the Fermi level lies in the band, and its size is rough", "VASP supplied the band edges' small steps from the k-mesh to the true extrema, and the spin–orbit shift"], "caution": "Some of these results are doubtful; see the notes after them.", "electron_barrier_eV": 0.64, "hole_barrier_eV": 0.47, "hse06_band_gap_eV": 1.12, "interface_energy_J_per_m2": 0.82, "values_are": "means over the cells", "cells_without_a_result": 0, "barrier_standard_error_eV": 0.14, "barrier_standard_error_is": "from the 0.14 eV by which such a contact's cells usually scatter", "chemical_potentials_against_the_elements_eV": {"Si": 0.0, "Mo": 0.01, "Os": 0.01}, "cells": [{"contact_face": "(100)", "contact_strains_percent": [-2.1, -2.1], "area_angstrom2": 118.4, "formula": "Mo88Os32Si152", "electron_barrier_eV": 0.64, "hole_barrier_eV": 0.47, "interface_energy_J_per_m2": 0.82, "k_mesh": [4, 4, 1], "largest_force_eV_per_angstrom": 0.108, "relaxation_settled": true, "thickest_mixed_layer_angstrom": 2.4, "contact_atoms": 120, "contact_atoms_over_3.6_angstrom_from_the_semiconductors": 70, "structure_from_the_learned_potential": {"lattice_angstrom": [[7.693, 7.693, 0.0], [-7.693, 7.693, 0.0], [-3.935, 3.078, 40.093]], "species": ["Mo", "Mo", "Mo", "Mo", "Mo", "Os", "Os", "Os", "Os", "Mo", "Mo", "Mo", "Os", "Mo", "Mo", "Mo", "Mo", "Mo", "Mo", "Mo", "Mo", "Mo", "Mo", "Mo", "Mo", "Si", "Si", "Si", "Si", "Si", "Si", "Si", "Os", "Si", "Os", "Si", "Si", "Si", "Si", "Si", "Si", "Si", "Si", "Si", "Si", "Si", "Si", "Si", "Si", "Si", "Si", "Si", "Si", "Si", "Si", "Si", "Si", "Si", "Si", "Si", "Si", "Si", "Si", "Si", "Si", "Si", "Si", "Si", "Si", "Si", "Si", "Si", "Si", "Si", "Si", "Si", "Si", "Si", "Si", "Si", "Si", "Si", "Si", "Si", "Si", "Si", "Si", "Si", "Si", "Si", "Si", "Si", "Si", "Si", "Si", "Si", "Si", "Si", "Si", "Si", "Si", "Si", "Si", "Si", "Si", "Si", "Si", "Si", "Si", "Si", "Si", "Si", "Si", "Si", "Si", "Si", "Si", "Si", "Si", "Si", "Si", "Si", "Si", "Si", "Si", "Si", "Si", "Si", "Si", "Si", "Si", "Si", "Si", "Si", "Si", "Si", "Si", "Si", "Si", "Si", "Si", "Si", "Si", "Si", "Si", "Si", "Si", "Si", "Si", "Si", "Si", "Si", "Si", "Si", "Si", "Si", "Si", "Si", "Si", "Si", "Si", "Si", "Si", "Si", "Si", "Si", "Si", "Si", "Si", "Si", "Os", "Si", "Si", "Si", "Mo", "Si", "Si", "Mo", "Os", "Mo", "Os", "Mo", "Mo", "Os", "Si", "Os", "Mo", "Mo", "Mo", "Si", "Si", "Si", "Mo", "Mo", "Mo", "Mo", "Mo", "Os", "Mo", "Mo", "Mo", "Mo", "Mo", "Os", "Mo", "Os", "Mo", "Mo", "Mo", "Mo", "Os", "Os", "Mo", "Mo", "Mo", "Mo", "Mo", "Os", "Os", "Os", "Os", "Os", "Mo", "Mo", "Mo", "Mo", "Mo", "Mo", "Mo", "Mo", "Mo", "Mo", "Mo", "Mo", "Mo", "Mo", "Mo", "Os", "Os", "Os", "Os", "Os", "Mo", "Mo", "Mo", "Mo", "Mo", "Mo", "Mo", "Mo", "Mo", "Mo", "Mo", "Mo", "Mo", "Mo", "Mo", "Os", "Os", "Os", "Os", "Os", "Mo", "Mo", "Mo", "Mo", "Mo", "Mo", "Mo", "Mo", "Mo", "Mo"], "cartesian_positions_angstrom": [[4.689, 10.239, -14.847], [0.094, 11.792, -14.839], [-1.443, 7.173, -14.813], [3.175, 5.606, -14.854], [-6.088, 8.697, -14.769], [3.898, 7.926, -13.796], [2.375, 3.303, -13.746], [-0.733, 9.516, -13.728], [-2.203, 4.84, -13.718], [-2.6, 11.386, -13.741], [2.75, 12.154, -13.729], [0.49, 5.24, -13.707], [0.922, 14.098, -13.667], [-3.418, 9.061, -13.673], [-0.324, 2.928, -13.614], [2.01, 9.829, -13.646], [6.658, 8.352, -13.578], [1.292, 7.493, -13.624], [-4.166, 6.79, -13.591], [5.889, 5.966, -13.595], [-1.453, 7.184, -12.304], [4.688, 10.192, -12.205], [0.144, 11.773, -12.117], [3.216, 5.545, -12.186], [-6.14, 8.979, -11.794], [4.905, 7.654, -11.716], [0.409, 8.961, -11.689], [-3.404, 4.995, -11.632], [-0.022, 14.613, -11.571], [-4.17, 10.669, -11.591], [1.264, 3.827, -11.554], [2.453, 10.988, -11.387], [-0.965, 4.657, -11.345], [-2.29, 12.281, -11.315], [-1.953, 9.838, -11.254], [0.839, 6.315, -11.137], [-3.745, 8.14, -11.156], [-0.647, 2.23, -10.878], [3.928, 9.147, -9.962], [0.029, 13.033, -9.851], [3.968, 6.479, -9.884], [0.053, 10.496, -9.838], [-3.88, 6.25, -9.784], [1.679, 1.784, -9.259], [-1.748, 5.6, -9.098], [1.877, 5.979, -8.973], [-1.971, 9.641, -8.871], [1.957, 9.654, -8.752], [-1.797, 1.873, -8.778], [-1.902, 13.432, -8.632], [-5.787, 5.802, -8.596], [1.853, 3.805, -7.822], [-1.815, 7.603, -7.652], [-5.792, 7.831, -7.494], [1.856, 7.724, -7.418], [-1.914, 3.847, -7.519], [-2.03, 11.464, -7.393], [5.865, 7.701, -7.366], [1.983, 11.539, -7.345], [0.064, 0.016, -6.047], [0.036, 3.845, -6.207], [3.916, 11.537, -6.073], [-3.779, 7.696, -6.203], [-3.999, 11.524, -6.168], [3.85, 7.701, -6.12], [-0.046, 7.698, -6.095], [-0.032, 11.527, -6.101], [0.0, 1.923, -4.76], [0.0, 5.77, -4.76], [-3.846, 5.77, -4.76], [-3.846, 9.616, -4.76], [3.846, 5.77, -4.76], [3.846, 9.616, -4.76], [0.0, 9.616, -4.76], [0.0, 13.462, -4.76], [-5.77, 5.77, -3.4], [1.923, 1.923, -3.4], [-1.923, 1.923, -3.4], [-1.923, 5.77, -3.4], [-1.923, 9.616, -3.4], [5.77, 5.77, -3.4], [1.923, 5.77, -3.4], [1.923, 9.616, -3.4], [-5.77, 7.693, -2.04], [1.923, 3.846, -2.04], [-1.923, 3.846, -2.04], [-1.923, 7.693, -2.04], [-1.923, 11.539, -2.04], [5.77, 7.693, -2.04], [1.923, 7.693, -2.04], [1.923, 11.539, -2.04], [3.846, 11.539, -0.68], [-3.846, 7.693, -0.68], [0.0, 0.0, -0.68], [0.0, 3.846, -0.68], [0.0, 7.693, -0.68], [0.0, 11.539, -0.68], [3.846, 3.846, -0.68], [3.846, 7.693, -0.68], [-3.846, 5.77, 0.68], [-3.846, 9.616, 0.68], [0.0, 1.923, 0.68], [0.0, 5.77, 0.68], [0.0, 9.616, 0.68], [0.0, 13.462, 0.68], [3.846, 5.77, 0.68], [3.846, 9.616, 0.68], [-1.923, 1.923, 2.04], [-1.923, 5.77, 2.04], [1.923, 13.462, 2.04], [-5.77, 9.616, 2.04], [1.923, 5.77, 2.04], [1.923, 9.616, 2.04], [-1.923, 9.616, 2.04], [5.77, 5.77, 2.04], [-1.923, 3.846, 3.4], [-1.923, 7.693, 3.4], [-5.77, 7.693, 3.4], [1.923, 3.846, 3.4], [1.923, 7.693, 3.4], [1.923, 11.539, 3.4], [-1.923, 11.539, 3.4], [5.77, 7.693, 3.4], [0.0, 0.0, 4.76], [0.0, 3.846, 4.76], [-3.846, 3.846, 4.76], [-3.846, 7.693, 4.76], [3.846, 3.846, 4.76], [3.846, 7.693, 4.76], [0.0, 7.693, 4.76], [0.0, 11.539, 4.76], [-0.023, 1.912, 6.132], [-0.009, 5.767, 6.105], [-3.885, 5.791, 6.155], [-3.859, 9.612, 6.09], [3.876, 5.763, 6.175], [3.91, 9.603, 6.1], [0.002, 9.616, 6.116], [-0.02, 13.475, 6.124], [1.987, 9.603, 7.401], [-5.774, 9.563, 7.439], [-1.956, 9.664, 7.45], [1.893, 5.704, 7.479], [-1.919, 5.809, 7.474], [-5.845, 5.814, 7.527], [5.775, 9.582, 7.56], [-1.864, 13.473, 7.588], [1.953, 7.671, 8.758], [1.922, 11.518, 8.756], [1.895, 3.743, 8.806], [-1.902, 7.757, 8.815], [-1.99, 3.892, 8.82], [-5.856, 7.741, 8.937], [-1.868, 11.52, 8.924], [5.813, 7.675, 9.049], [0.091, 8.26, 10.028], [0.116, 10.786, 10.063], [-3.838, 7.696, 10.129], [-0.078, 3.673, 10.132], [3.827, 3.928, 10.156], [3.772, 11.547, 10.18], [3.746, 7.618, 10.248], [0.009, 0.26, 10.546], [-3.803, 9.658, 11.375], [3.073, 9.629, 11.44], [-4.022, 5.832, 11.568], [3.2, 5.644, 11.696], [-1.148, 2.188, 11.764], [0.798, 4.998, 11.894], [-6.348, 6.404, 11.95], [0.628, 9.718, 12.179], [-0.156, 7.306, 12.188], [-1.696, 9.152, 12.456], [0.712, 12.033, 12.527], [4.704, 7.814, 12.593], [1.959, 2.067, 12.66], [-2.361, 4.279, 12.765], [0.072, 0.438, 13.26], [0.118, 3.309, 13.673], [-2.641, 6.809, 13.713], [-4.698, 4.89, 13.826], [4.226, 4.696, 13.864], [3.474, 9.888, 13.908], [-3.461, 9.593, 13.882], [6.181, 6.252, 13.929], [1.602, 7.792, 13.974], [-5.156, 7.548, 13.986], [-1.181, 11.312, 13.996], [-0.429, 5.815, 14.097], [1.955, 5.358, 14.392], [5.838, 9.286, 14.4], [1.212, 10.599, 14.434], [-0.756, 8.659, 14.896], [0.718, 13.282, 14.949], [3.922, 7.214, 15.061], [2.153, 2.682, 15.125], [-2.349, 4.072, 15.188], [-6.203, 7.97, 16.247], [-4.22, 5.998, 16.309], [6.576, 7.53, 16.35], [-2.697, 10.617, 16.341], [-3.462, 8.321, 16.333], [-1.93, 12.936, 16.368], [-1.604, 6.455, 16.386], [1.941, 9.058, 16.42], [3.097, 4.851, 16.443], [1.128, 6.782, 16.467], [0.327, 4.483, 16.479], [-0.375, 2.178, 16.494], [2.704, 11.401, 16.464], [-0.024, 11.006, 16.437], [4.583, 9.456, 16.501], [-2.323, 4.114, 17.693], [3.851, 7.148, 17.656], [2.311, 2.539, 17.656], [0.774, 13.329, 17.551], [-0.785, 8.704, 17.549], [-0.011, 3.322, 18.934], [6.162, 6.399, 18.895], [-3.072, 9.461, 18.875], [-4.634, 4.882, 18.91], [1.522, 7.943, 18.921], [5.771, 9.074, 18.934], [4.225, 4.467, 18.889], [-5.015, 7.546, 18.807], [1.155, 10.622, 18.917], [-0.402, 6.02, 18.922], [0.384, 0.61, 18.914], [-1.146, 11.405, 18.876], [-2.705, 6.782, 18.933], [3.465, 9.856, 18.929], [1.909, 5.233, 18.946], [-2.32, 4.082, 20.204], [3.838, 7.163, 20.164], [2.304, 2.539, 20.164], [0.771, 13.316, 20.142], [-0.776, 8.707, 20.145], [4.602, 9.472, 21.445], [3.083, 4.851, 21.423], [-6.147, 7.92, 21.401], [0.002, 11.009, 21.405], [-1.547, 6.397, 21.423], [0.368, 4.472, 21.45], [6.537, 7.542, 21.417], [-2.696, 10.621, 21.386], [-4.238, 6.014, 21.436], [1.923, 9.089, 21.428], [-0.39, 2.162, 21.419], [-1.932, 12.933, 21.403], [-3.479, 8.321, 21.416], [2.698, 11.396, 21.436], [1.149, 6.777, 21.434], [-2.314, 4.089, 22.762], [3.84, 7.161, 22.722], [2.296, 2.546, 22.689], [0.77, 13.314, 22.693], [-0.778, 8.697, 22.695], [-0.013, 3.288, 23.985], [6.15, 6.38, 23.926], [-3.086, 9.496, 23.928], [-4.633, 4.86, 23.978], [1.544, 7.95, 23.927], [5.77, 9.086, 23.897], [4.222, 4.466, 23.941], [-5.013, 7.554, 23.958], [1.156, 10.623, 23.957], [-0.395, 6.001, 23.938], [0.381, 0.635, 23.902], [-1.166, 11.393, 23.873], [-2.705, 6.778, 23.936], [3.467, 9.864, 23.996], [1.913, 5.222, 23.913]]}, "structure_relaxed_in_r2scan": {"lattice_angstrom": [[7.693, 7.693, 0.0], [-7.693, 7.693, 0.0], [-3.94, 3.046, 40.148]], "species": ["Mo", "Mo", "Mo", "Mo", "Mo", "Os", "Os", "Os", "Os", "Mo", "Mo", "Mo", "Os", "Mo", "Mo", "Mo", "Mo", "Mo", "Mo", "Mo", "Mo", "Mo", "Mo", "Mo", "Mo", "Si", "Si", "Si", "Si", "Si", "Si", "Si", "Os", "Si", "Os", "Si", "Si", "Si", "Si", "Si", "Si", "Si", "Si", "Si", "Si", "Si", "Si", "Si", "Si", "Si", "Si", "Si", "Si", "Si", "Si", "Si", "Si", "Si", "Si", "Si", "Si", "Si", "Si", "Si", "Si", "Si", "Si", "Si", "Si", "Si", "Si", "Si", "Si", "Si", "Si", "Si", "Si", "Si", "Si", "Si", "Si", "Si", "Si", "Si", "Si", "Si", "Si", "Si", "Si", "Si", "Si", "Si", "Si", "Si", "Si", "Si", "Si", "Si", "Si", "Si", "Si", "Si", "Si", "Si", "Si", "Si", "Si", "Si", "Si", "Si", "Si", "Si", "Si", "Si", "Si", "Si", "Si", "Si", "Si", "Si", "Si", "Si", "Si", "Si", "Si", "Si", "Si", "Si", "Si", "Si", "Si", "Si", "Si", "Si", "Si", "Si", "Si", "Si", "Si", "Si", "Si", "Si", "Si", "Si", "Si", "Si", "Si", "Si", "Si", "Si", "Si", "Si", "Si", "Si", "Si", "Si", "Si", "Si", "Si", "Si", "Si", "Si", "Si", "Si", "Si", "Si", "Si", "Si", "Si", "Si", "Os", "Si", "Si", "Si", "Mo", "Si", "Si", "Mo", "Os", "Mo", "Os", "Mo", "Mo", "Os", "Si", "Os", "Mo", "Mo", "Mo", "Si", "Si", "Si", "Mo", "Mo", "Mo", "Mo", "Mo", "Os", "Mo", "Mo", "Mo", "Mo", "Mo", "Os", "Mo", "Os", "Mo", "Mo", "Mo", "Mo", "Os", "Os", "Mo", "Mo", "Mo", "Mo", "Mo", "Os", "Os", "Os", "Os", "Os", "Mo", "Mo", "Mo", "Mo", "Mo", "Mo", "Mo", "Mo", "Mo", "Mo", "Mo", "Mo", "Mo", "Mo", "Mo", "Os", "Os", "Os", "Os", "Os", "Mo", "Mo", "Mo", "Mo", "Mo", "Mo", "Mo", "Mo", "Mo", "Mo", "Mo", "Mo", "Mo", "Mo", "Mo", "Os", "Os", "Os", "Os", "Os", "Mo", "Mo", "Mo", "Mo", "Mo", "Mo", "Mo", "Mo", "Mo", "Mo"], "cartesian_positions_angstrom": [[4.703, 10.226, -14.845], [0.09, 11.855, -14.83], [-1.447, 7.22, -14.871], [3.178, 5.664, -14.875], [-6.158, 8.728, -14.775], [3.889, 7.973, -13.745], [2.353, 3.328, -13.792], [-0.732, 9.542, -13.735], [-2.218, 4.901, -13.772], [-2.602, 11.431, -13.75], [2.765, 12.206, -13.728], [0.46, 5.306, -13.692], [0.949, 14.152, -13.653], [-3.437, 9.109, -13.64], [-0.337, 2.963, -13.647], [2.003, 9.874, -13.609], [6.625, 8.407, -13.264], [1.326, 7.517, -13.613], [-4.188, 6.846, -13.607], [5.882, 6.044, -13.544], [-1.459, 7.213, -12.364], [4.699, 10.306, -12.248], [0.139, 11.804, -12.136], [3.154, 5.542, -12.252], [-6.087, 8.993, -11.814], [4.696, 7.769, -11.544], [0.397, 8.931, -11.668], [-3.394, 5.153, -11.65], [0.1, 14.591, -11.508], [-4.199, 10.693, -11.597], [1.231, 3.853, -11.595], [2.465, 11.153, -11.408], [-0.996, 4.671, -11.348], [-2.307, 12.292, -11.34], [-1.989, 9.877, -11.259], [0.787, 6.344, -11.134], [-3.715, 8.106, -11.155], [-0.647, 2.295, -10.875], [3.885, 9.526, -10.008], [0.065, 13.002, -9.834], [4.02, 6.191, -9.951], [0.032, 10.479, -9.861], [-3.894, 6.239, -9.706], [1.705, 1.742, -9.265], [-1.751, 5.564, -9.084], [1.902, 5.958, -8.98], [-1.979, 9.632, -8.864], [1.922, 9.631, -8.752], [-1.809, 1.897, -8.778], [-1.846, 13.422, -8.616], [-5.795, 5.769, -8.54], [1.856, 3.79, -7.813], [-1.813, 7.58, -7.666], [-5.794, 7.814, -7.472], [1.877, 7.709, -7.415], [-1.896, 3.846, -7.482], [-2.017, 11.452, -7.388], [5.832, 7.711, -7.383], [1.993, 11.503, -7.32], [0.039, 0.021, -6.055], [0.05, 3.842, -6.188], [3.929, 11.528, -6.06], [-3.773, 7.688, -6.205], [-3.986, 11.527, -6.168], [3.85, 7.698, -6.11], [-0.043, 7.7, -6.106], [-0.027, 11.524, -6.094], [0.0, 1.923, -4.76], [0.0, 5.77, -4.76], [-3.846, 5.77, -4.76], [-3.846, 9.616, -4.76], [3.846, 5.77, -4.76], [3.846, 9.616, -4.76], [0.0, 9.616, -4.76], [0.0, 13.462, -4.76], [-5.77, 5.77, -3.4], [1.923, 1.923, -3.4], [-1.923, 1.923, -3.4], [-1.923, 5.77, -3.4], [-1.923, 9.616, -3.4], [5.77, 5.77, -3.4], [1.923, 5.77, -3.4], [1.923, 9.616, -3.4], [-5.77, 7.693, -2.04], [1.923, 3.846, -2.04], [-1.923, 3.846, -2.04], [-1.923, 7.693, -2.04], [-1.923, 11.539, -2.04], [5.77, 7.693, -2.04], [1.923, 7.693, -2.04], [1.923, 11.539, -2.04], [3.846, 11.539, -0.68], [-3.846, 7.693, -0.68], [0.0, 0.0, -0.68], [0.0, 3.846, -0.68], [0.0, 7.693, -0.68], [0.0, 11.539, -0.68], [3.846, 3.846, -0.68], [3.846, 7.693, -0.68], [-3.846, 5.77, 0.68], [-3.846, 9.616, 0.68], [0.0, 1.923, 0.68], [0.0, 5.77, 0.68], [0.0, 9.616, 0.68], [0.0, 13.462, 0.68], [3.846, 5.77, 0.68], [3.846, 9.616, 0.68], [-1.923, 1.923, 2.04], [-1.923, 5.77, 2.04], [1.923, 13.462, 2.04], [-5.77, 9.616, 2.04], [1.923, 5.77, 2.04], [1.923, 9.616, 2.04], [-1.923, 9.616, 2.04], [5.77, 5.77, 2.04], [-1.923, 3.846, 3.4], [-1.923, 7.693, 3.4], [-5.77, 7.693, 3.4], [1.923, 3.846, 3.4], [1.923, 7.693, 3.4], [1.923, 11.539, 3.4], [-1.923, 11.539, 3.4], [5.77, 7.693, 3.4], [0.0, 0.0, 4.76], [0.0, 3.846, 4.76], [-3.846, 3.846, 4.76], [-3.846, 7.693, 4.76], [3.846, 3.846, 4.76], [3.846, 7.693, 4.76], [0.0, 7.693, 4.76], [0.0, 11.539, 4.76], [-0.007, 1.91, 6.122], [-0.008, 5.767, 6.106], [-3.856, 5.79, 6.174], [-3.85, 9.604, 6.069], [3.903, 5.776, 6.179], [3.886, 9.603, 6.07], [-0.011, 9.606, 6.123], [-0.008, 13.478, 6.12], [1.98, 9.58, 7.386], [-5.742, 9.547, 7.422], [-1.977, 9.619, 7.453], [1.908, 5.72, 7.448], [-1.891, 5.772, 7.524], [-5.829, 5.83, 7.52], [5.753, 9.582, 7.486], [-1.835, 13.509, 7.607], [1.952, 7.657, 8.767], [1.945, 11.508, 8.707], [1.94, 3.761, 8.737], [-1.913, 7.732, 8.866], [-1.918, 3.806, 8.838], [-5.855, 7.748, 8.951], [-1.871, 11.504, 8.877], [5.855, 7.771, 9.036], [0.09, 8.21, 10.059], [0.126, 10.854, 10.012], [-3.857, 7.647, 10.204], [0.033, 3.31, 10.061], [3.845, 3.91, 10.128], [3.794, 11.418, 10.124], [3.766, 7.606, 10.239], [0.029, 0.788, 10.496], [-3.85, 9.652, 11.393], [2.991, 9.583, 11.454], [-4.099, 5.66, 11.518], [3.126, 5.494, 11.751], [-1.73, 2.06, 12.122], [0.784, 4.601, 11.936], [-6.311, 6.092, 12.371], [0.594, 9.711, 12.158], [-0.069, 7.305, 12.219], [-1.713, 9.107, 12.491], [-0.116, 12.068, 12.045], [4.461, 7.681, 12.65], [1.898, 2.069, 12.669], [-2.516, 4.261, 12.813], [0.095, 0.441, 13.175], [-0.033, 3.144, 13.855], [-2.584, 6.853, 13.598], [-4.634, 5.003, 13.942], [4.188, 4.698, 13.955], [3.482, 9.868, 13.919], [-3.48, 9.616, 13.918], [6.155, 6.267, 13.96], [1.623, 7.813, 13.993], [-5.175, 7.63, 14.169], [-1.218, 11.287, 14.047], [-0.467, 5.754, 14.009], [1.933, 5.389, 14.4], [5.843, 9.129, 14.524], [1.243, 10.846, 14.256], [-0.735, 8.643, 14.89], [0.675, 13.331, 14.993], [3.888, 7.215, 15.171], [2.122, 2.722, 15.149], [-2.316, 4.038, 15.257], [-6.214, 7.981, 16.42], [-4.187, 6.023, 16.375], [6.594, 7.501, 16.429], [-2.718, 10.627, 16.388], [-3.43, 8.351, 16.345], [-1.967, 12.941, 16.395], [-1.59, 6.466, 16.399], [1.905, 9.11, 16.375], [3.048, 4.87, 16.527], [1.122, 6.814, 16.465], [0.338, 4.48, 16.491], [-0.377, 2.175, 16.566], [2.678, 11.451, 16.433], [-0.015, 11.004, 16.438], [4.569, 9.488, 16.564], [-2.335, 4.132, 17.74], [3.83, 7.189, 17.74], [2.321, 2.552, 17.691], [0.748, 13.327, 17.604], [-0.8, 8.73, 17.578], [-0.009, 3.335, 18.985], [6.165, 6.405, 18.976], [-3.085, 9.472, 18.919], [-4.636, 4.891, 18.962], [1.504, 7.967, 18.945], [5.746, 9.071, 18.983], [4.227, 4.494, 18.918], [-5.03, 7.546, 18.836], [1.146, 10.641, 18.953], [-0.41, 6.034, 18.916], [0.37, 0.637, 19.018], [-1.158, 11.406, 18.914], [-2.701, 6.803, 18.988], [3.439, 9.881, 18.968], [1.898, 5.266, 19.017], [-2.334, 4.088, 20.264], [3.82, 7.191, 20.239], [2.317, 2.557, 20.224], [0.774, 13.319, 20.208], [-0.774, 8.724, 20.184], [4.593, 9.493, 21.522], [3.084, 4.859, 21.464], [-6.146, 7.918, 21.449], [-0.001, 11.018, 21.466], [-1.525, 6.406, 21.463], [0.363, 4.482, 21.495], [6.523, 7.55, 21.492], [-2.69, 10.628, 21.44], [-4.228, 6.016, 21.511], [1.928, 9.103, 21.491], [-0.399, 2.174, 21.465], [-1.951, 12.941, 21.465], [-3.493, 8.336, 21.45], [2.678, 11.409, 21.494], [1.134, 6.794, 21.48], [-2.305, 4.119, 22.783], [3.842, 7.163, 22.768], [2.28, 2.563, 22.721], [0.745, 13.342, 22.735], [-0.77, 8.69, 22.712], [-0.013, 3.302, 24.056], [6.138, 6.378, 24.024], [-3.093, 9.494, 23.965], [-4.632, 4.828, 24.039], [1.542, 7.974, 23.993], [5.764, 9.09, 23.952], [4.224, 4.456, 24.019], [-5.019, 7.542, 23.992], [1.154, 10.638, 24.028], [-0.393, 5.984, 24.017], [0.37, 0.646, 23.955], [-1.171, 11.399, 23.932], [-2.703, 6.816, 23.969], [3.462, 9.876, 24.092], [1.923, 5.255, 23.949]]}}], "notes_on_the_results": {"notes": ["in its cell the two crystals have mixed, so the interface isn't abrupt: the barrier there is that of the mixed layer found, and not of the contact's own crystal and face, and the interface energy includes the heat of that reaction, as far as this thin cell and short search let it go"]}, "run_times": ["structure search with the learned potential PET-MAD (272 atoms): 1,854 s on 16 vCPUs (AMD EPYC).", "r²SCAN relaxation in our DFT code (272 atoms): 527 s on 60 vCPUs (AMD EPYC).", "r²SCAN single point in our DFT code (272 atoms): 1,267 s on 60 vCPUs (AMD EPYC)."]}